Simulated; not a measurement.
{"molecule": "WO2(NH2)2", "what": "The cross section and rate for the ionisation of diamidodioxotungsten by electrons, with its polarisability, in the gas", "formula": "H4N2O2W", "ligands": {"NH2": "amido"}, "about": "Each species is calculated as one molecule in vacuum, in its lowest form found. Molecules are chosen to fill series, and some have never been made.", "series": ["The ions of MO2(NH2)2, in the gas", "The ions of WO2X2, in the gas", "The ions of WOₙ(NH2)2, in the gas", "The ions of WO2(NH2)ₙ, in the gas"], "method": {"structure": "The lowest form found of the neutral, a singlet, from starts that the learned potential OrbMol-v2 proposed. It was relaxed in ωB97X-D3(BJ), in PySCF.", "cross_section": "The binary-encounter-Bethe (BEB) model of Kim and Rudd (Phys. Rev. A 50, 3954), a formula with no fitted constant, on the binding and kinetic energies of Hartree–Fock orbitals from PySCF 2.15.1. Those are in def2-TZVP. The level with the largest share (99%) of the orbital that ωB97X-D3(BJ)'s ion lacks is moved to ωB97M-V's vertical ionisation energy, as is any that lies above that, and the others keep Hartree–Fock's energies, which are often too deep. The rates depend strongly on those levels, so they're rougher than the peak. It's the total over all the ions that a collision gives, but leaves out excitation followed by autoionisation. Orbitals of like energies are listed together. Atoms beyond Ne have that basis uncontracted, and SBKJC core potentials, after Huo and Kim (Chem. Phys. Lett. 319, 576). Ionisation from those cores is left out.", "on_G₀W₀'s_levels": "The same sum, on ωB97X-D3(BJ)'s orbitals in that basis, with their binding energies from PySCF's G₀W₀ (density-fitted, by analytic continuation), and with no level moved. Each estimates a band of the photoelectron spectrum, without spin–orbit coupling, though beyond about 20 eV a real band often breaks up into satellites. Levels that DFT puts deeper than 40 eV only keep DFT's energies, and are marked so. A level's make-up is Löwdin's, in the free atoms' orbitals.", "dipole_and_polarisability": "ωB97M-V without its VV10 term, in PySCF, with all electrons in x2c-TZVPPall and diffuse functions. The polarisability is the electronic part alone, from the dipole in small static fields."}, "checks_against_measurements": ["On 1 measured peak cross section of a transition metal's compound, BEB on Hartree–Fock's levels is off by 0.30 Å² (2.0%), but that is too few to judge. BEB on G₀W₀'s levels is off by 9.7%.", "The rates, and the cross sections away from the peak, aren't checked.", "On 23 measured first photoelectron bands of transition metals' compounds (mostly closed shells), G₀W₀ is off by a mean of 0.25 eV (2.6%) and at most 0.7 eV, which passes the limit of 5% that was set beforehand. Their deeper levels aren't checked.", "On 16 measured polarisabilities (of hydrides, halides, three metallocenes and OsO4), ωB97M-V is off by a mean of 0.31 Å³ (3.6%), which passes the limit of 6% that was set beforehand, as do its trends. It had no case like this one, so this counts as unchecked."], "doubts": ["Some of these results are doubtful; see the notes after them."], "vertical_ionisation_energy_eV": {"ωB97M-V": 10.06, "PBE0-D3(BJ)": 9.78, "r²SCAN-D4": 9.57, "B2GP-PLYP-D3(BJ)": 9.92, "CCSD(T)": 9.93}, "Hartree–Fock_orbitals_[binding_eV,kinetic_eV,electrons]": [[11.3, 45.2, 2, "moved to the ionisation energy"], [12.6, 46.5, 2], [12.6, 62.0, 2], [13.2, 50.7, 2], [14.3, 52.0, 2], [14.6, 51.2, 2], [15.4, 61.9, 2], [15.8, 53.4, 2], [16.9, 44.0, 4], [18.9, 35.6, 4], [31.2, 51.3, 4], [33.2, 82.5, 2], [34.0, 79.1, 2], [57.0, 49.7, 6], [97.2, 36.8, 2], [423.9, 601.8, 4], [559.6, 794.6, 4]], "BEB_cross_section_Å²": {"12 eV": 0.207, "15 eV": 0.926, "20 eV": 3.04, "30 eV": 6.59, "50 eV": 9.91, "70 eV": 11.0, "100 eV": 11.2, "200 eV": 9.46, "500 eV": 5.85, "1000 eV": 3.62}, "its_peak": {"eV": 90, "Å²": 11.2}, "BEB_rate_coefficient_for_Maxwellian_electrons_m³_per_s": {"kT = 2 eV": {"value": 1.5e-16, "with_the_methods'_highest_and_lowest_ionisation_energies": [1.5e-16, 1.8e-16]}, "kT = 3 eV": {"value": 1.4e-15, "with_the_methods'_highest_and_lowest_ionisation_energies": [1.4e-15, 1.6e-15]}, "kT = 5 eV": {"value": 1.1e-14, "with_the_methods'_highest_and_lowest_ionisation_energies": [1.1e-14, 1.2e-14]}, "kT = 10 eV": {"value": 6.5e-14, "with_the_methods'_highest_and_lowest_ionisation_energies": [6.5e-14, 6.7e-14]}}, "on_G₀W₀'s_levels": {"G₀W₀_levels_[binding_eV,kinetic_eV,electrons,make-up]": [[10.1, 47.0, 2, "88% N 2p"], [11.0, 64.8, 2, "98% O 2p"], [11.1, 50.4, 2, "52% N 2p, 43% O 2p"], [11.9, 52.7, 2, "69% O 2p, 23% N 2p"], [12.8, 52.8, 4, "55% O 2p, 26% W 5d"], [13.3, 62.2, 2, "65% O 2p, 22% W 5d"], [13.7, 52.1, 2, "58% O 2p, 22% W 5d"], [15.1, 44.7, 4, "57% N 2p, 24% W 5d"], [17.5, 36.2, 4, "63% N 2p, 29% H 1s"], [27.0, 52.4, 4, "62% N 2s, 29% H 1s"], [27.5, 84.1, 2, "83% O 2s"], [28.1, 79.8, 2, "78% O 2s"], [50.9, 49.6, 6, "95% W 5p", "DFT's"], [86.5, 37.2, 2, "96% W 5s", "DFT's"], [392.5, 601.4, 4, "100% N 1s", "DFT's"], [523.0, 793.9, 4, "100% O 1s", "DFT's"]], "BEB_cross_section_Å²": {"12 eV": 0.34, "15 eV": 1.65, "20 eV": 4.44, "30 eV": 8.45, "50 eV": 12.1, "70 eV": 13.2, "100 eV": 13.2, "200 eV": 11.0, "500 eV": 6.71, "1000 eV": 4.14}, "its_peak": {"eV": 84, "Å²": 13.3}, "BEB_rate_coefficient_for_Maxwellian_electrons_m³_per_s": {"kT = 2 eV": 2.5e-16, "kT = 3 eV": 2.2e-15, "kT = 5 eV": 1.6e-14, "kT = 10 eV": 8.5e-14}, "agreement": "Its first level, at 10.10 eV, is within 1% of ωB97M-V's vertical ionisation energy. Its peak is 19% above that on Hartree–Fock's levels, and its rate at kT = 3 eV is 55% above theirs."}, "in_ωB97M-V": {"dipole_moment_D": 4.31, "mean_polarisability_Å³": 9.36}, "atoms_in_ωB97X-D3(BJ)_Å": "W 0.000 0.000 0.000; O 1.608 -0.548 -0.164; O -0.136 1.692 0.178; N -0.752 -0.830 1.594; H -0.405 -1.688 1.994; H -1.424 -0.381 2.196; N -0.970 -0.512 -1.610; H -1.713 0.036 -2.014; H -0.690 -1.268 -2.216", "notes_on_the_results": {"doubts": ["In the reference determinant of B2GP-PLYP-D3(BJ), WO2(NH2)2⁺ at the neutral's structure is a mixture of spins (⟨S²⟩ is 0.91, against 0.75 for a pure doublet), which makes B2GP-PLYP-D3(BJ) less sure."]}, "run_times": ["ωB97X-D3(BJ) relaxations of a neutral species, with its vibrations, and its single points in four functionals and with spin–orbit coupling, and its ions at that structure, its Hartree–Fock orbitals and its dipole in small fields, in PySCF (9 atoms): 586 s on 8 vCPUs (AMD EPYC).", "ωB97X-D3(BJ) single points of a neutral and its cation, with the neutral's Hartree–Fock orbitals and G0W0 levels, in PySCF (9 atoms): 41 s on 4 vCPUs (Intel Xeon)."]}